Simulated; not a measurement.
{"formula": "Li2Ag3PuO6", "space_group": "C2/m", "property": "relaxed structure and formation energy", "method": {"name": "r²SCAN+U (U = 1 eV on Pu)", "program": "dft", "known_error": "On 18 oxides and halides of Np and Pu in our tests, each left out of the fit of its elements' energies, it missed measured formation enthalpies by 0.04 eV per atom on average, but, partly against estimated enthalpies, it put some halides 0.05 to 0.27 too low."}, "notes": ["A learned potential took the relaxation's first steps, and DFT finished it. No distortion of lower symmetry was looked for, except any that an order of spins or orbitals brings, so the crystal may be unstable against one.", "The values with spin–orbit coupling rest on a further run, with no atom moved and the spins started along c. All the others leave it out.", "The hull is built from a list of measured and predicted phases of these elements, in the same method. Most of those were relaxed by a learned potential and then loosely by DFT, which in a few left the potential's cell as it was.", "The energies of the metals with a U, and of O₂, F₂ and Cl₂, each have a shift that is fitted to measured formation enthalpies.", "The density takes Pu's mass number as 244.", "A label such as Ag1 counts that element's sites, in the structure's order.", "The formation energy is relative to bcc Li, fcc Ag, Pu's fitted energy and O₂'s fitted energy.", "Our list of phases has no other structure of this formula, so none was compared.", "The moments on plutonium are the spins alone, without the orbital moment, which opposes the spin and is usually as large or larger. The real moments on plutonium, and their order, may be quite different, or they may vanish.", "Plutonium has no stable isotope, so this crystal is radioactive.", "The formation energy isn't corrected for spin–orbit coupling.", "In our tests on NpO₂ and PuO₂, the gap in r²SCAN+U was 0.9 to 1.4 eV too narrow (against the measured gaps in McCleskey et al., J. Appl. Phys. 113, 013515, 2013).", "r²SCAN+U can choose the wrong magnetic order, or give one to a crystal that really has none."], "caution": "Some of these results are doubtful; see the notes after them.", "values": {"formation_energy_eV_per_atom": -1.546, "energy_above_hull_meV_per_atom": 34, "band_gap_eV": 1.06, "gap_is_direct": true, "least_direct_gap_eV": 1.06, "density_g_per_cm3": 7.3, "volume_Å3_per_atom": 12.84, "magnetic_order": "ferromagnetic", "kind_of_order_is_decided_in_this_method": false, "net_moment_μB_per_formula_unit": 1.0, "band_gap_with_spin_orbit_eV": 1.0, "dimensions_of_bonding": 3, "is_polar": false, "nearest_neighbours_Å": {"Pu–O": 2.01, "Ag–O": 2.06, "Li–O": 2.1}, "neighbours": {"Li": "6 O (2 at 2.10 and 4 at 2.11 Å) [LiO₆ octahedron, angles 81 to 97°]", "Ag1": "2 O at 2.06 Å (180° apart) and 6 Ag (4 at 3.07 and 2 at 3.10 Å)", "Ag2": "2 O at 2.06 Å (178° apart) and 6 Ag at 3.02 to 3.11 Å", "Pu": "6 O at 2.01 Å [PuO₆ octahedron, angles 86 to 94°]", "O1": "1 Pu at 2.01 Å, 1 Ag at 2.06 Å and 2 Li at 2.11 Å", "O2": "1 Pu at 2.01 Å, 1 Ag at 2.06 Å and 2 Li at 2.10 and 2.11 Å"}, "shortest_distances_of_other_pairs_Å": {"Li–Pu": 3.07, "Li–Li": 3.08, "Ag–Pu": 3.59, "Li–Ag": 3.6}, "lowest_mixture_of_other_formulas": [{"formula": "AgO", "space_group": "P2_1/c", "share_of_atoms": 0.333, "formation_energy_eV_per_atom": -0.23, "structure_is_from": "the Materials Project"}, {"formula": "Li5PuO6", "space_group": "C2/m", "share_of_atoms": 0.333, "formation_energy_eV_per_atom": -2.348, "structure_is_from": "Alexandria"}, {"formula": "PuO2", "space_group": "Fm-3m", "share_of_atoms": 0.167, "formation_energy_eV_per_atom": -3.613, "structure_is_from": "the Materials Project"}, {"formula": "LiAg3O2", "space_group": "Ibam", "share_of_atoms": 0.167, "formation_energy_eV_per_atom": -0.715, "structure_is_from": "the Materials Project"}], "energy_above_that_mixture_meV_per_atom": 34}, "structure": {"cell": {"a": 5.343, "b": 9.223, "c": 6.507, "beta": 106.01}, "sites": [["Li", "4g", 0, 0.1668, 0], ["Ag", "2c", 0, 0, 0.5], ["Ag", "4h", 0, 0.3364, 0.5], ["Pu", "2b", 0, 0.5, 0], ["O", "4i", 0.1241, 0, 0.8288], ["O", "8j", 0.1013, 0.3398, 0.8288]], "relaxed_in": "r²SCAN+U (U = 1 eV on Pu)", "before_relaxation": {"source": "a calculated one from the Alexandria database", "space_group": "C2/m", "cell": {"a": 5.446, "b": 9.407, "c": 6.573, "beta": 106.01}, "sites": [["Li", "4g", 0, 0.1668, 0], ["Ag", "2c", 0, 0, 0.5], ["Ag", "4h", 0, 0.3375, 0.5], ["Pu", "2b", 0, 0.5, 0], ["O", "4i", 0.1279, 0, 0.8293], ["O", "8j", 0.1001, 0.3415, 0.8293]]}}, "notes_on_the_results": {"notes": ["Another state ties with parallel spins, which are shown by convention.", "The lowest orders that were compared lie within 1 meV per magnetic atom of each other, so in this method the crystal would order only below about 10 K, if at all, unless other pairs of spins couple more strongly.", "Through its 6 O, Li shares edges with 3 Li and 3 Pu. Through its 6 O, Pu shares edges with 6 Li. That count leaves out Ag.", "The relaxed crystal is itself among the listed phases, one from Alexandria.", "The magnetic order is undecided, since the lowest states are too close to rank with confidence.", "The gap depends on the order: in r²SCAN+U and on the same k-points, another state, with opposed spins and no net moment, has a gap that is 0.14 eV wider.", "Occupations of the f shells' natural orbitals, out of 1 for each spin, with U = 1 eV on Pu: Pu, majority 0.99, 0.53, 0.52, 0.51, 0.24, 0.23 × 2 and minority 0.35, 0.34 × 2, 0.21, 0.19 × 2, 0.01. These 5f orbitals are found without spin–orbit coupling, which would mix them, so the real states are combinations of them.", "The electrons with a U may settle in several states, and this is the lowest that a search found in this cell.", "The band gap is direct, at the zone-boundary point k = (0, 1, 0). Both edges of the gap belong to the majority spin. The valence bands are as high at Γ, to within 0.01 eV. Here k is in the reciprocal axes of the conventional cell."]}, "run_times": {"relaxation_and_ground_state": ["The learned potential PET-OMat, first guess at the structure, which DFT may not use (12 atoms): 12 s on 4 vCPUs (AMD EPYC).", "r²SCAN+U single point, 10 runs (12 atoms): from 18 s (32 k-points, spin-polarised, light settings) to 52 s (63 k-points, spin-polarised) on 4 vCPUs (Intel Xeon), summing to 5.9 min.", "r²SCAN+U single point, 9 runs (spin-polarised): from 9 s (24 atoms, 45 k-points, light settings) to 46 s (12 atoms, 63 k-points) on 16 vCPUs, summing to 3.5 min.", "r²SCAN+U search for the lowest filling of the orbitals, 2 runs (12 atoms, 18 k-points, spin-polarised, light settings): 16 to 81 s each on 4 vCPUs (Intel Xeon).", "r²SCAN+U relaxation (12 atoms, 63 k-points, spin-polarised, 5 steps): 46 s on 16 vCPUs (Intel Xeon).", "r²SCAN+U single point with band energies, 2 runs (12 atoms, 294 k-points, spin-polarised): 37 s (bands at 42 k-points) and 42 s (bands at 137 k-points) on 16 vCPUs (Intel Xeon).", "r²SCAN+U single point with band energies (12 atoms, 45 k-points, bands at 14 k-points, spin-polarised): 37 s on 4 vCPUs (Intel Xeon).", "r²SCAN+U+SOC single point with band energies (12 atoms, 45 k-points, bands at 14 k-points): 33 s on 16 vCPUs (AMD EPYC).", "Together these used 2.2 vCPU-hours."]}}